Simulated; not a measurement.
{"formula": "C17H16Br2N2O2Zn", "space_group": "P-1", "property": "orbital make-up of the electronic states", "method": {"name": "r²SCAN+rVV10, with Löwdin's projections of the states", "program": "our DFT code", "known_error": "In our tests on 61 crystals, our DFT code and VASP agreed within 0.05 eV on a centre and 1 point on a share nine times in ten, but another choice of orbitals often changes a share by 10 to 60% of itself, and typically moves a centre by 0.1 eV, or by 0.3 for an early metal's d and 0.7 for a metal's p."}, "notes": ["Our DFT code projects the states on free atoms' orbitals, made orthogonal by Löwdin's method, and our own script averages over energy, so counts and shares are approximate.", "A shell's centre is the mean energy of the middle 80% of its filled states, over all its element's atoms, and its marks are the means around their 10% and 90% points. Its count includes its share of the bonds, so a formally empty shell has one too.", "In our tests against measurement (in arXiv:1505.05245 and arXiv:2007.11150), r²SCAN put the d states of Zn and Cd 1.6 to 3.2 eV too high.", "Energies are from the valence-band top, and states are counted down to −12 eV, or −17 for Zn 3d. A shell may have gaps between its marks, so its centre is a mean and needn't be a level. Weight in a distant band can pull a mark far out, and the centre too.", "The shares of the highest filled and the lowest empty state are means over any states that are degenerate with them. Those within 0.3 eV can differ, since a flatter band nearby can outweigh that state.", "The rest of the states lies in shells that aren't named, such as most elements' outer s, or in no orbital, as between the atoms. Most metals' empty p shells aren't projected on, so their neighbours' counts and shares take in part of that weight.", "These states are calculated without spin–orbit coupling, which would split Br 4p.", "The remaining notes are on the crystal's structure and ground state.", "In a crystal of molecules, the gap in r²SCAN+rVV10 was typically 35 to 45% narrower than by G₀W₀ in our tests."], "caution": "Some of these results are doubtful; see the notes after them.", "structure": {"cell": {"a": 6.753, "b": 9.983, "c": 12.795, "alpha": 102.85, "beta": 95.31, "gamma": 103.56}, "sites": [["N", "2i", 0.1019, 0.2825, 0.4623], ["N", "2i", 0.121, 0.4118, 0.2665], ["H", "2i", -0.0118, 0.314, 0.5022], ["H", "2i", 0.0884, 0.7329, 0.8648], ["H", "2i", 0.1102, 0.9174, 0.5954], ["H", "2i", 0.0682, 0.4719, 0.1256], ["H", "2i", 0.1066, 0.1078, 0.3375], ["H", "2i", 0.1148, 0.204, 0.1861], ["H", "2i", 0.1538, 0.1439, 0.7165], ["H", "2i", 0.1562, 0.1225, 0.5365], ["H", "2i", 0.2262, 0.735, 0.6839], ["H", "2i", 0.2336, 0.9015, 0.7692], ["H", "2i", 0.2152, 0.6844, 0.0915], ["H", "2i", 0.3777, 0.2329, 0.5056], ["H", "2i", 0.359, 0.9268, 0.4817], ["H", "2i", 0.3905, 0.5465, 0.9498], ["H", "2i", 0.4236, 0.0686, 0.3458], ["H", "2i", 0.4778, 0.6619, 0.8022], ["Zn", "2i", 0.2768, 0.461, 0.4265], ["C", "2i", -0.0076, 0.1596, 0.3711], ["C", "2i", 0.0055, 0.267, 0.2098], ["C", "2i", 0.1297, 0.8027, 0.7181], ["C", "2i", 0.1346, 0.506, 0.2117], ["C", "2i", 0.2254, 0.2573, 0.7349], ["C", "2i", 0.2324, 0.2327, 0.5374], ["C", "2i", 0.2252, 0.6563, 0.2533], ["C", "2i", 0.2715, 0.3375, 0.8415], ["C", "2i", 0.2529, 0.7379, 0.1772], ["C", "2i", 0.2727, 0.3218, 0.6514], ["C", "2i", 0.2671, 0.7244, 0.3665], ["C", "2i", 0.3319, 0.8746, 0.396], ["C", "2i", 0.324, 0.884, 0.2101], ["C", "2i", 0.3574, 0.4834, 0.8665], ["C", "2i", 0.3657, 0.9535, 0.3201], ["C", "2i", 0.3692, 0.4691, 0.6748], ["C", "2i", 0.4051, 0.5484, 0.7832], ["O", "2i", 0.2455, 0.6567, 0.4429], ["O", "2i", 0.4295, 0.5294, 0.5957], ["Br", "2i", 0.215, 0.2423, 0.9534], ["Br", "2i", 0.3554, 0.9912, 0.1044]], "relaxed_in": "r²SCAN+rVV10", "starting_structure": "a measured one from the Crystallography Open Database"}, "values": {"filled_shells": {"N 2p": {"electrons_per_atom": 3.7, "centre_eV": -5.15, "lower_mark_eV": -9.2, "upper_mark_eV": -1.3}, "H 1s": {"electrons_per_atom": 0.7, "centre_eV": -6.08, "lower_mark_eV": -10.3, "upper_mark_eV": -3.2}, "Zn 3d": {"electrons_per_atom": 10.0, "centre_eV": -5.13, "lower_mark_eV": -6.4, "upper_mark_eV": -3.5}, "C 2p": {"electrons_per_atom": 2.7, "centre_eV": -5.46, "lower_mark_eV": -9.5, "upper_mark_eV": -1.6}, "O 2p": {"electrons_per_atom": 4.9, "centre_eV": -3.86, "lower_mark_eV": -7.9, "upper_mark_eV": -0.7}, "Br 4p": {"electrons_per_atom": 5.0, "centre_eV": -2.97, "lower_mark_eV": -6.0, "upper_mark_eV": -1.6}}, "shares_within_0.3_eV_of_the_valence_band_top_percent": {"C 2p": 58, "O 2p": 24, "Br 4p": 12, "N 2p": 3, "Zn 3d": 2, "H 1s": 1, "the rest": 2}, "shares_within_0.3_eV_of_the_conduction_band_bottom_percent": {"C 2p": 69, "N 2p": 21, "O 2p": 3, "H 1s": 2, "the rest": 5}, "shares_of_the_highest_filled_state_percent": {"C 2p": 56, "O 2p": 24, "Br 4p": 13, "N 2p": 4, "Zn 3d": 2, "H 1s": 1, "the rest": 1}, "shares_of_the_lowest_empty_state_percent": {"C 2p": 69, "N 2p": 20, "O 2p": 3, "H 1s": 3, "the rest": 5}}, "ground_state": {"method": "r²SCAN+rVV10", "program": "our DFT code", "energy_above_hull_meV_per_atom": 250, "magnetic_order": "none"}, "notes_on_the_results": {"notes": ["What a shell has below the lowest energy that is counted, as in the 2s bands of N, O and F, is left out, so its count can be short. That limit may run through a band here, so the marks and centres of H 1s may depend on it.", "The remaining notes are on the crystal's structure and ground state.", "Its volume ends 7% smaller than in the measured structure from which it began. The calculation leaves out thermal and zero-point expansion."]}, "run_times": {"this_property": ["Our DFT code, r²SCAN+rVV10 single point with density of states (80 atoms, 36 k-points, 270-point k-mesh for the density of states): 8.9 min on 16 vCPUs (Intel Xeon)."]}}